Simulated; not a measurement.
{"formula": "Sc2Sb", "space_group": "P4/nmm", "property": "Bader charges", "method": {"name": "r²SCAN, with Bader's analysis of the density", "program": "our DFT code", "known_error": "In our tests on over 100 crystals, our DFT code's and VASP's mean charges of an element differed by 0.01 e in the median, and by about 0.3 e at most, in perchlorates, where our DFT code's match a calculation with all the electrons."}, "notes": ["Sites are numbered by element in the order of the structure's list, and are given only where an element's atoms differ by 0.05 e or more.", "A Bader charge is not an oxidation state: in a salt it's usually smaller, and in an alloy it also counts how the atoms share the space.", "Our own script averages the atoms' charges, and gives any maximum of the density on a bond between two like atoms of a non-metal or metalloid to those atoms.", "Electrons between the atoms, as in an electride, count as an atom's unless the density has a maximum there.", "The values leave out spin–orbit coupling.", "The remaining notes are on the crystal's structure and ground state.", "r²SCAN can give a metal moments that are too large, or that the real one lacks, and can choose the wrong order."], "caution": "The crystal's structure or ground state is in some doubt; see the notes after the results.", "structure": {"origin_choice": 2, "cell": {"a": 4.219, "c": 7.834}, "sites": [["Sc", "2a", 0.75, 0.25, 0], ["Sc", "2c", 0.25, 0.25, 0.3447], ["Sb", "2c", 0.25, 0.25, 0.72]], "relaxed_in": "r²SCAN", "starting_structure": "a measured one from the Crystallography Open Database"}, "values": {"mean_charges_e": {"Sc": 1.07, "Sb": -2.14}, "charges_of_unlike_sites_e": {"Sc1": 1.03, "Sc2": 1.11}, "mean_basin_volumes_Å3": {"Sc": 15.2, "Sb": 39.3}}, "ground_state": {"method": "r²SCAN", "program": "our DFT code", "energy_above_hull_meV_per_atom": 0, "magnetic_order": "ferromagnetic", "kind_of_order_is_decided_in_this_method": false}, "notes_on_the_results": {"notes": ["The remaining notes are on the crystal's structure and ground state.", "The magnetic order is undecided, since the lowest states are too close to rank with confidence."]}, "run_times": {"this_property": ["Our DFT code, r²SCAN single point with Bader charges (6 atoms, 648 k-points, spin-polarised): 32 s on 4 vCPUs (AMD EPYC)."]}}